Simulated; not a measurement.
{"material": "amorphous Si₇₆B₂₄ oxynitride with 5% N", "nominal_atomic_percent": {"B": 8.47, "N": 3.24, "O": 61.48, "Si": 26.82}, "how_its_cells_were_made": "The learned potential PET-MAD-S 1.6 cooled 6 melts of about 102 atoms (starting temperature 4400 to 4500 K) at 120 K/ps, with its pressure corrected to DFT's, to 45% of their starting temperature, and then to 300 K in a few ps. VASP, in r²SCAN+rVV10 without spin, then relaxed each glass's atoms and volume at 0 K. Springs kept the hot anions from pairing. So fast a quench leaves more disorder than a real glass has, and the composition may really crystallise or unmix.", "cell": "Number 6 of 6. One cell's values scatter about the glass's.", "atoms_in_the_cell": {"B": 9, "N": 3, "O": 63, "Si": 27}, "structure": {"method": "A learned potential's quench, last relaxed in r²SCAN+rVV10 by our DFT code.", "cubic_cell_side_angstrom": 11.483, "positions_angstrom": {"B": [[0.89, 8.44, 2.9], [10.0, 8.48, 1.78], [6.31, 8.01, 6.92], [1.28, 10.65, 7.32], [4.84, 5.84, 3.78], [10.29, 4.81, 10.09], [7.87, 1.03, 0.17], [2.51, 2.49, 9.58], [10.5, 3.21, 2.9]], "N": [[8.7, 6.65, 4.24], [3.53, 8.33, 11.24], [10.91, 8.46, 2.92]], "O": [[10.38, 10.73, 10.16], [1.89, 2.83, 3.77], [2.49, 6.99, 6.26], [5.41, 6.99, 7.1], [6.03, 5.87, 4.48], [1.99, 6.27, 10.38], [0.0, 3.17, 1.96], [7.68, 2.01, 8.11], [10.45, 2.29, 3.93], [6.76, 1.53, 0.75], [4.53, 4.59, 7.77], [9.23, 1.25, 0.49], [5.31, 2.2, 7.23], [4.17, 0.97, 0.18], [10.27, 7.81, 0.6], [6.62, 7.94, 3.11], [6.07, 11.47, 8.26], [11.04, 6.17, 4.25], [2.51, 4.01, 1.55], [4.22, 9.98, 1.34], [9.09, 11.15, 7.91], [9.64, 4.3, 2.93], [1.61, 9.29, 7.37], [4.97, 3.41, 0.67], [9.66, 1.78, 6.5], [9.99, 5.29, 11.34], [2.01, 1.43, 10.27], [1.4, 4.89, 5.45], [10.25, 8.39, 5.68], [2.34, 11.3, 6.68], [3.87, 6.81, 3.98], [5.45, 9.95, 10.22], [2.53, 3.74, 10.16], [1.85, 5.1, 8.02], [1.93, 1.45, 1.5], [8.72, 8.98, 1.97], [1.54, 8.1, 4.05], [8.57, 7.07, 10.09], [4.66, 4.85, 2.87], [4.17, 9.72, 7.93], [9.91, 1.67, 9.31], [9.8, 4.22, 5.53], [3.25, 3.13, 5.92], [0.53, 2.6, 6.0], [4.53, 6.51, 9.55], [6.86, 5.56, 8.67], [0.08, 4.41, 9.83], [5.68, 2.16, 9.87], [8.01, 6.63, 1.15], [10.41, 8.82, 8.28], [0.17, 11.17, 7.85], [7.87, 0.3, 10.48], [3.56, 9.12, 5.39], [6.59, 8.89, 7.95], [11.47, 6.61, 7.14], [9.36, 4.8, 9.09], [8.9, 6.85, 7.48], [2.07, 10.72, 0.13], [6.37, 8.56, 0.61], [1.62, 8.79, 1.8], [6.92, 8.13, 5.71], [3.0, 2.34, 8.34], [4.06, 5.85, 0.53]], "Si": [[4.04, 4.51, 1.41], [9.1, 1.31, 7.91], [5.38, 2.02, 11.47], [1.38, 5.92, 6.7], [10.47, 2.72, 5.51], [10.4, 10.4, 8.54], [7.4, 8.04, 1.72], [7.07, 7.12, 4.44], [10.22, 7.59, 4.27], [5.31, 5.89, 8.28], [2.73, 9.42, 0.83], [1.79, 3.33, 5.29], [3.5, 6.72, 10.78], [2.89, 7.72, 4.87], [9.52, 0.59, 10.48], [1.58, 4.92, 9.6], [6.17, 1.57, 8.43], [5.6, 9.99, 8.62], [1.58, 2.86, 2.19], [10.27, 7.68, 7.15], [4.01, 3.12, 7.33], [3.07, 9.8, 6.78], [2.55, 0.78, 0.16], [8.38, 6.07, 8.81], [9.69, 5.23, 4.25], [5.0, 9.21, 0.1], [9.21, 6.69, 0.05]]}}, "density": {"method": "The volume that VASP's r²SCAN+rVV10 gave after the learned potential's quench.", "known_error": "It was 4% from the measured density (root mean square) in 45 oxide glasses and dense films.", "g_per_cm3": 2.09}, "thermal_conductivity": {"method": "Calculated by the harmonic theory of Allen and Feldman, in r²SCAN+rVV10 without spin, by our plane-wave PAW DFT code. That relaxed the cell's atoms again at its volume, to 0.003 eV/Å, and found its force constants by perturbation theory, at 500 eV and Γ. They were interpolated to 4×4×4 wavevectors, with the long-ranged forces of the Born charges. A mode's diffusivity sums its couplings to the others by the heat flux, and we gave that sum's delta function a Gaussian's standard deviation of 1.6 meV, which is four spacings of the lower half of the modes. The modes have Bose–Einstein statistics, and the structure is frozen at every temperature. Anharmonicity, the long free paths of sound waves, any electrons' heat and a film's interfaces are left out.", "known_error": "It usually reads low, and it failed its check on films. For about 55 bulk oxide glasses at room temperature, it gave a median 0.8 of the measured value, and 0.65 to 1.1 for eight in ten. About a quarter of those were measured as diffusivities, which we multiplied by our own heat capacities. For 19 oxide and nitride films the median was 0.8 too, but that range was 0.5 to 1.6, and it predicted the changes between one laboratory's films no better than assuming none. In–Zn and In–Ga–Zn oxides read 0.45 to 0.75, and no oxide of Hf or Zr could be checked. Other temperatures are nearly unchecked, and the cold values can be much lower still, as Si₃N₄'s was at 100 K.", "at_300_k_w_per_m_k": 0.781, "along_x_y_and_z_at_300_k_w_per_m_k": [0.896, 0.64, 0.805], "by_temperature_w_per_m_k": {"100 K": 0.391, "150 K": 0.539, "200 K": 0.644, "250 K": 0.721, "300 K": 0.781, "400 K": 0.864, "500 K": 0.918, "600 K": 0.953}}, "dielectric_response": {"method": "Perturbation theory in r²SCAN+rVV10 by our DFT code, on a shifted 2×2×2 mesh, with the ions' part from the harmonic modes at Γ. One soft mode can dominate that part in a cell.", "known_error": "These weren't themselves checked against measurements. In 356 oxide cells both constants were a median 2% above those of a method in VASP, whose static constant erred by about 25% against measured oxides. That one was 1.6 to 1.8 times too high for five of nine films with much La or Zr, and only 0.4 to 0.6 of the four highest measured constants, those of Nb₂O₅, SrTa₂O₆, LaLuO₃ and a bismuth borate.", "electronic_dielectric_constant": 2.14, "static_dielectric_constant": 3.56, "mean_born_charges_e": {"B": 2.11, "N": -1.84, "O": -1.56, "Si": 3.14}}, "run_times": ["r²SCAN+rVV10 relaxation, perturbation theory with a field and Allen–Feldman sums in our DFT code (102 atoms): 493 s on 16 vCPUs (AMD EPYC)."]}